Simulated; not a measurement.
{"formula": "Y2CuZn3Al4", "space_group": "P-4m2", "property": "relaxed structure and formation energy", "method": {"name": "r²SCAN", "program": "dft", "known_error": "On alloys and other crystals with few anions or none in our tests, it missed measured formation enthalpies by 0.05 eV per atom and volumes by 1.5% on average. Its competing phases and elements may have used any of our builds. Put on one zero, their energies agreed within 0.13 meV per atom in nine of ten, but about one magnetic run in fifty ended in another state."}, "notes": ["A learned potential took the relaxation's first steps, and DFT finished it. No distortion of lower symmetry was looked for, except any that an order of spins or orbitals brings, so the crystal may be unstable against one.", "The hull is built from a list of measured and predicted phases of these elements, in the same method. Most of those were relaxed by a learned potential and then loosely by DFT, which in a few left the potential's cell as it was.", "In our tests the cohesive energies of 22 transition metals missed by 0.4 eV per atom on average, and a compound carries its elements' errors in proportion.", "The states at the Fermi level are averaged over about 0.1 eV.", "A label such as Zn1 counts that element's sites, in the structure's order.", "The formation energy is relative to hcp Y (ferromagnetic in r²SCAN, unlike the real metal; the moments lower that metal by about 40 meV per Y atom), fcc Cu, hcp Zn and fcc Al.", "Our list of phases has no other structure of this formula, so none was compared."], "values": {"formation_energy_eV_per_atom": -0.433, "energy_above_hull_meV_per_atom": 41, "cohesive_energy_eV_per_atom": 3.53, "band_gap_eV": 0.0, "states_at_fermi_level_per_eV_per_atom": 0.32, "unenhanced_sommerfeld_coefficient_mJ_per_K2_per_mol_of_atoms": 0.74, "density_g_per_cm3": 5.04, "volume_Å3_per_atom": 17.97, "magnetic_order": "none", "dimensions_of_bonding": 3, "is_polar": false, "nearest_neighbours_Å": {"Zn–Al": 2.43, "Cu–Al": 2.46, "Y–Zn": 3.15}, "neighbours": {"Y": "6 Zn (4 at 3.15 and 2 at 3.30 Å), 8 Al (4 at 3.17 and 4 at 3.40 Å) and 2 Cu at 3.30 Å", "Cu": "4 Al at 2.46 Å, 4 Zn at 2.92 Å and 4 Y at 3.30 Å [distorted cuboctahedron]", "Zn1": "4 Al at 2.46 Å, 4 Cu at 2.92 Å and 4 Y at 3.30 Å [distorted cuboctahedron]", "Zn2": "5 Al (1 at 2.43 and 4 at 2.56 Å) and 4 Y at 3.15 Å", "Al1 and Al2": "4 Zn at 2.56 Å, 4 Al at 2.92 Å and 4 Y at 3.40 Å [distorted cuboctahedron]", "Al3": "3 Zn (1 at 2.43 and 2 at 2.46 Å), 2 Cu at 2.46 Å and 4 Y at 3.17 Å"}, "lowest_mixture_of_other_formulas": [{"formula": "YZn2Al2", "space_group": "I4/mmm", "share_of_atoms": 0.696, "formation_energy_eV_per_atom": -0.467, "structure_is_by_analogy": true}, {"formula": "Y2Cu5Al5", "space_group": "Pmmm", "share_of_atoms": 0.226, "formation_energy_eV_per_atom": -0.481, "structure_is_from": "Alexandria"}, {"formula": "Y2Zn3Al", "space_group": "Cm", "share_of_atoms": 0.043, "formation_energy_eV_per_atom": -0.487, "structure_is_by_analogy": true}, {"formula": "Y3Cu2Al7", "space_group": "R-3m", "share_of_atoms": 0.035, "formation_energy_eV_per_atom": -0.539, "structure_is_from": "the Materials Project"}], "energy_above_that_mixture_meV_per_atom": 41}, "structure": {"cell": {"a": 4.123, "c": 10.569}, "sites": [["Y", "2g", 0, 0.5, 0.2439], ["Cu", "1a", 0, 0, 0], ["Zn", "1b", 0.5, 0.5, 0], ["Zn", "2g", 0, 0.5, 0.6432], ["Al", "1c", 0.5, 0.5, 0.5], ["Al", "1d", 0, 0, 0.5], ["Al", "2g", 0, 0.5, 0.8732]], "relaxed_in": "r²SCAN", "before_relaxation": {"source": "a calculated one from the Alexandria database", "space_group": "P-4m2", "cell": {"a": 4.163, "c": 10.6}, "sites": [["Y", "2g", 0, 0.5, 0.2455], ["Cu", "1a", 0, 0, 0], ["Zn", "1b", 0.5, 0.5, 0], ["Zn", "2g", 0, 0.5, 0.6423], ["Al", "1c", 0.5, 0.5, 0.5], ["Al", "1d", 0, 0, 0.5], ["Al", "2g", 0, 0.5, 0.8725]]}}, "notes_on_the_results": {"notes": ["No lower state came from starting with parallel or opposed spins."]}, "run_times": {"relaxation_and_ground_state": ["The learned potential PET-MAD, first guess at the structure, which DFT may not use (10 atoms): 11 s on 4 vCPUs (Intel Xeon).", "r²SCAN single point, 8 runs (10 atoms): from 9 s (216 k-points, light settings) to 21 s (196 k-points, spin-polarised, light settings) on 4 vCPUs (AMD EPYC), summing to 2.1 min.", "r²SCAN single point, 4 runs (20 atoms, spin-polarised, light settings): from 14 s (98 k-points) to 21 s (108 k-points) on 16 vCPUs (AMD EPYC), summing to 69 s.", "r²SCAN relaxation, 2 runs (10 atoms, 5 steps): 12 s (256 k-points) and 13 s (486 k-points) on 16 vCPUs (AMD EPYC).", "r²SCAN single point with band energies (10 atoms, 256 k-points, bands at 126 k-points): 9 s on 16 vCPUs (AMD EPYC).", "Together these used 37 vCPU-minutes."]}}